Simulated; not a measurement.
{"formula": "YPdBi", "space_group": "F-43m", "property": "spin–orbit splittings at the band edges", "method": {"name": "r²SCAN with spin–orbit coupling", "program": "dft", "known_error": "In our tests on 11 semiconductors with no atom heavier than tellurium, r²SCAN's split-off energies were typically 5% under the measured ones (in Carrier and Wei, arXiv:cond-mat/0403409), while its gaps are usually too narrow, and its spin splittings have had only one test against measurement (Sakano et al., arXiv:1205.3005)."}, "notes": ["The bands, and so the gap, were made self-consistent with spin–orbit coupling, with no atom moved.", "Coordinates of k are in the reciprocal axes of the conventional cell.", "The remaining notes are on the crystal's structure and ground state.", "The ground state's two gaps alone don't show whether spin–orbit coupling has inverted the bands.", "Without spin–orbit coupling, the gap in r²SCAN of a compound of Pb, Bi or Po can be far wider than the real one, as it is in PbTe and Bi₂Te₃.", "With spin–orbit coupling a gap in r²SCAN is usually too narrow, unless the bands are inverted, so it needn't be nearer the real one than the gap without."], "caution": "Some of these results are doubtful; see the notes after them.", "structure": {"cell": {"a": 6.686}, "sites": [["Y", "4a", 0, 0, 0], ["Pd", "4c", 0.25, 0.25, 0.25], ["Bi", "4b", 0.5, 0.5, 0.5]], "relaxed_in": "r²SCAN", "starting_structure": "a calculated one from the Materials Project"}, "values": {"r²SCAN_gap_without_the_coupling_eV": 0.18, "r²SCAN_gap_with_the_coupling_eV": 0.06, "valence_top_at": "Γ", "conduction_bottom_at": "near k = (1, 0.03, 0)", "valence_spin_splitting_meV": 0, "conduction_spin_splitting_meV": 33, "conduction_spin_splitting_coefficient_α_eV_Å": 0.57}, "measured": ["Measured: band gap 0.1 eV (4.6 K, scanning tunnelling spectroscopy)."], "ground_state": {"method": "r²SCAN", "program": "dft", "energy_above_hull_meV_per_atom": 0, "magnetic_order": "none"}, "notes_on_the_results": {"notes": ["In so narrow a gap the coupling may have inverted the bands, which this calculation doesn't check.", "r²SCAN's gap with the coupling, 0.06 eV, is well under HSE06's with spin–orbit coupling, 0.12, which can make the spin splittings many times too large.", "Without the coupling, the valence edge at Γ is a threefold level. With it, the edge there is fourfold, counting spins, and a twofold level lies 781 meV lower. That is large beside the gap at that point, which is 90 meV with the coupling and 182 meV without it. So the bands are near an inversion, and it isn't counted as a split-off energy.", "Without the coupling, the conduction edge isn't a threefold level that lies clear of the other bands, so it gets no split-off energy.", "Spins at the valence edge: the band's two branches lie within 1 meV of each other. At Γ the level is fourfold, or nearly, so no one Rashba coefficient describes it.", "Spins at the conduction edge: the band's two branches lie 33 meV apart. The edge lies 0.029 Å⁻¹ from X, where time reversal makes them meet, and 8.5 meV lower than the band there. Near X they part by 2αk, with a linear coefficient α of 0.57 eV Å across [1 0 0] and next to nothing along it. The spins turn the opposite way to k as k goes round the point, in Dresselhaus's pattern. Their component along any one axis makes up at most 50% of their squared length, with each direction of k weighted by its splitting squared. The points that are equivalent to it, or nearly, have other axes, and over them all the share is 33%."]}, "run_times": {"this_property": ["r²SCAN+SOC single point with band energies (3 atoms, 6×6×6 k-mesh, with a search for the band edges): 18 s on 4 vCPUs (AMD EPYC)."]}}